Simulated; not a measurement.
{"fragment": "SiH3", "formula": "SiH3", "covered_by": "CH3*, 6 in the cell, or 4.8 a nm²", "face": "tetragonal WSi₂(112)", "about": "Part of a network of reactions for the thermal atomic layer deposition of WSi2 on itself. The slab was cut from the crystal at rev-vdW-DF2's lattice (a = 3.226, c = 7.858 Å), and is 8.4 Å thick, with its lowest 57% of atoms held and Si outermost. In rev-vdW-DF2 it had the lowest surface energy of 19 endings of 9 low-index faces that aren't polar, each in its smallest cell, at chemical potentials midway between those of the film's equilibria with its two neighbouring solids. In rev-vdW-DF2's tests of this slab with Cl, CO and an adatom, a finer k-mesh than the energies' moved an energy of adsorption by up to 0.005 eV (0.3%), a wider cell (where the site was the same) by 0.04 eV (2.4%), and more held layers by 0.09 eV (5.5%), where the percentages are of those energies' mean size. Its outer atoms shift off their symmetric places, in patterns that lie within 0.02 eV a cell of one another. The film is taken to be this form of the crystal, though it may grow in another, or be amorphous.", "method": "Plane-wave PAW DFT in our DFT code. rev-vdW-DF2 made the structures and vibrations, from starts that learned potentials proposed, and r²SCAN+rVV10, optB88-vdW and RPBE are single points on those structures. optB88-vdW is close kin to rev-vdW-DF2, so their agreement shows little. RPBE has no dispersion, so it binds large fragments too weakly, to the slab and to each other. A star marks what is adsorbed. Energies are electronic, with no zero-point energy unless they say so. PET-MAD ran with D3 dispersion. The slab is W24Si60, with its lowest 48 atoms held, in a cell of 1.24 nm² by 25 Å, with a dipole correction. Its k-mesh is 2×2 shifted for structures and 3×3 for energies, which are extrapolated from a Gaussian smearing of 0.2 eV. Each energy had a search for lower electronic states. rev-vdW-DF2's also tested for a magnet, and the other methods have spin only where it found one. In a bond or a structure the slab's atoms are marked (s) and the layer's (l), and z is from the slab's highest atom under the layer alone. Atoms count as bonded within 1.22 times the sum of their covalent radii plus 0.1 Å, and hollows of different stacking aren't told apart. Wavenumbers are with the slab held still, so by the reduced mass the stretch of a bond to one of its atoms is too low, by up to about half where that atom is much the lighter. The layer is held still too, so the stretch of a heavy atom's bond to one of its light atoms can be several times too low. The layer's copies are spectators, and whatever the equation names is added to them. Every structure has that same count, which stay whole on the slab but are arranged anew, and its energy is taken against the layer alone, as its own search arranged it, which needn't be the lowest way. What is added can squeeze the spectators into the rest of a small cell, which can cost more than on a wide face at this coverage. Only a metal atom that is added, bare or in a complex, may bond to spectators, and not if one of its ligands is their like. Any other bond to one counts as another species, and so as another step. Whether such a layer would form, or last at a process's temperature, isn't tested here.", "the_layer_alone_in_rev-vdW-DF2": {"copies_by_their_bonds": {"C to 1 Si": 6}}, "known_errors": ["Against 9 binding energies of H, O and small molecules on Ru, Rh and Ir, derived from measurements, the mean absolute error was 0.33 eV (29% of the mean size) in rev-vdW-DF2, 0.49 (43%) in r²SCAN+rVV10, 0.33 (29%) in optB88-vdW and 0.29 (25%) in RPBE. In rev-vdW-DF2, all of them were too strong. RPBE's error is mostly that of NH₃ and two alkanes, which it binds too weakly or not at all. In rev-vdW-DF2, 7 differences between them of over 0.2 eV (0.61 on average) were 25% off, and 100% had the right sign. So rev-vdW-DF2 missed our pass mark (0.2 eV and 25%, with differences under 50% off and 85% right in sign). Trends between faces are barely tested. No measured case had a halogen, a precursor or a large ligand, or was on Mo or a compound.", "That check is of clean faces. Among spectators only two values were checked, water's binding among O on Ru and CO's barrier to burning among O on Rh (with 0.44 of a layer, against the measured 0.5), and the mean absolute error was 0.18 eV (20% of the mean size) in rev-vdW-DF2, 0.33 (37%) in r²SCAN+rVV10, 0.18 (21%) in optB88-vdW and 0.27 (30%) in RPBE. These are too few for a pass.", "A lower arrangement may exist. A fragment that is no step's reactant has seldom had such a start.", "Of 161 random states and tops on covered faces, a search twice as long from another seed found one lower by over 0.1 eV for 29 (18%), by 1.12 eV at most, and only a higher one for 25. It found one for 1 of the 2 that had none.", "In 14 random cases with no spin in the narrower cells, VASP's r²SCAN+rVV10 gave the saddles' heights over their two ends within 0.008 eV of this program's on average (1.0% of their mean size), and 0.04 eV at worst."], "search": "The learned potential PET-MAD relaxed 68 starts, and then 32 changes to the lowest. Some were set aside, as it broke up (11 starts); a spectator rose out of contact with the slab (6 starts). Another learned potential relaxed the lowest again. DFT relaxed 3 of the proposed structures.", "reaction": "SiH4(g) → SiH3* + 0.5 H2(g)", "its_energy_eV": {"covered": {"rev-vdW-DF2": -0.1, "r²SCAN+rVV10": -0.17, "optB88-vdW": -0.05, "RPBE": 0.7, "range": "0.87 eV, 341% of their mean size (0.12 eV without RPBE)", "signs": "differ, but only by RPBE's"}, "clean": {"rev-vdW-DF2": -0.83, "r²SCAN+rVV10": -0.9, "optB88-vdW": -0.84, "RPBE": -0.55}}, "rise_from_the_clean_face_eV": {"rev-vdW-DF2": 0.73, "r²SCAN+rVV10": 0.73, "optB88-vdW": 0.79, "RPBE": 1.25, "range": "0.52 eV, 59% of their mean size (0.06 eV without RPBE)", "signs": "agree"}, "in_rev-vdW-DF2": {"bonded": "Si to 1 Si and 1 W", "bonded_on_the_clean_face": "Si to 1 Si", "bonds_to_the_slab_Å": {"Si1–W(s)": [2.65], "Si1–Si(s)": [2.73]}, "own_bonds_Å": {"Si1–H2": 1.5, "Si1–H3": 1.5, "Si1–H4": 1.51}, "bader_charge_e": -0.17, "bader_charges_e": {"Si1": 1.79, "H2": -0.66, "H3": -0.64, "H4": -0.66}, "work_function_eV": {"the_layer_alone": 4.12, "with_it": 4.28}, "wavenumbers_cm-1": "145 182 246 425 516 561 881 937 960 2023 2075 2093", "to_the_nearest_spectators_Å": ["H2–H(l) 2.19", "H4–H(l) 2.67", "Si1–C(l) 3.16"], "structure_Å": "Si1 0.00 0.00 1.34; H2 -1.47 0.02 1.66; H3 0.63 -0.90 2.36; H4 0.41 1.37 1.84; W(s) 0.49 -0.64 -1.18; Si(s) -0.39 1.77 -0.71; H(l) -3.38 0.84 2.34; H(l) -0.04 3.95 2.30; C(l) -1.17 -2.88 1.92"}, "doubts": ["Some of these results are doubtful; see the notes after them."], "notes_on_the_results": {"doubts": ["In rev-vdW-DF2 2 of 3 starts of SiH3* on the clean face didn't stay as they were. The lowest of those became SiH2* + H*, 0.44 eV below the given state, which may be short-lived."]}, "run_times": ["a search for a fragment's layers with the learned potential PET-MAD (156 atoms): 7,983 s on 16 vCPUs (AMD EPYC).", "anneals by molecular dynamics, and relaxations with a learned potential, and not DFT (108 atoms): 103 s on one shared H100.", "relaxations with a learned potential, and not DFT, 2 runs (108 to 112 atoms): 1 to 2 s each on one shared H100.", "rev-vdW-DF2 relaxation of a slab in our DFT code, 5 runs (108 to 112 atoms): 94 to 378 s each on 16 vCPUs (AMD EPYC, Intel Xeon).", "rev-vdW-DF2 single point on a slab in our DFT code, with a search for lower electronic states, 3 runs (108 to 112 atoms): 27 to 594 s each on 16 vCPUs (AMD EPYC, Intel Xeon).", "a search for a fragment's poses with the learned potential PET-MAD (88 atoms): 167 s on 16 vCPUs (AMD EPYC).", "a search for a fragment's poses among spectators with the learned potential PET-MAD (112 atoms): 754 s on 16 vCPUs (Intel Xeon).", "r²SCAN+rVV10 single point on a slab in our DFT code, with a search for lower electronic states, 2 runs (108 to 112 atoms): 102 to 169 s each on 16 vCPUs (AMD EPYC).", "optB88-vdW single point on a slab in our DFT code, with a search for lower electronic states, 2 runs (108 to 112 atoms): 57 to 63 s each on 16 vCPUs (AMD EPYC, Intel Xeon).", "RPBE single point on a slab in our DFT code, with a search for lower electronic states, 2 runs (108 to 112 atoms): 42 to 45 s each on 16 vCPUs (AMD EPYC, Intel Xeon).", "rev-vdW-DF2 force constants of an adsorbate by finite differences in our DFT code (112 atoms): 350 s on 16 vCPUs (Intel Xeon)."]}